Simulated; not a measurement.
{"fragment": "HI", "formula": "HI", "covered_by": "CH2CHCH2*, 3 in the cell, or 2.9 a nm²", "face": "Ru(0001)", "about": "Part of a network of reactions for the thermal atomic layer deposition of Ru on itself. The slab was cut from the crystal at rev-vdW-DF2's lattice (a = 2.711, c = 4.276 Å), and is 6.4 Å thick, with its lowest 50% of atoms held. In rev-vdW-DF2's tests of this slab with Cl, CO and an adatom, a finer k-mesh than the energies' moved an energy of adsorption by up to 0.01 eV (0.5%), a wider cell (where the site was the same) by 0.01 eV (0.6%), and more held layers by 0.07 eV (3.3%), where the percentages are of those energies' mean size.", "method": "Plane-wave PAW DFT in our DFT code. rev-vdW-DF2 made the structures and vibrations, from starts that learned potentials proposed, and r²SCAN+rVV10, optB88-vdW and RPBE are single points on those structures. optB88-vdW is close kin to rev-vdW-DF2, so their agreement shows little. RPBE has no dispersion, so it binds large fragments too weakly, to the slab and to each other. A star marks what is adsorbed. Energies are electronic, with no zero-point energy unless they say so. PET-MAD ran with D3 dispersion. The slab is Ru64, with its lowest 32 atoms held, in a cell of 1.02 nm² by 22.5 Å, with a dipole correction. Its k-mesh is 2×2 shifted for structures and 3×3 shifted for energies, which are extrapolated from a Gaussian smearing of 0.2 eV. Each energy had a search for lower electronic states. rev-vdW-DF2's also tested for a magnet, and the other methods have spin only where it found one. In a bond or a structure the slab's atoms are marked (s) and the layer's (l), and z is from the slab's highest atom under the layer alone. Atoms count as bonded within 1.22 times the sum of their covalent radii plus 0.1 Å, and hollows of different stacking aren't told apart. Wavenumbers are with the slab held still, so by the reduced mass the stretch of a bond to one of its atoms is too low, by up to about half where that atom is much the lighter. The layer is held still too, so the stretch of a heavy atom's bond to one of its light atoms can be several times too low. The layer's copies are spectators, and whatever the equation names is added to them. Every structure has that same count, which stay whole on the slab but are arranged anew, and its energy is taken against the layer alone, as its own search arranged it, which needn't be the lowest way. What is added can squeeze the spectators into the rest of a small cell, which can cost more than on a wide face at this coverage. Only a metal atom that is added, bare or in a complex, may bond to spectators, and not if one of its ligands is their like. Any other bond to one counts as another species, and so as another step. Whether such a layer would form, or last at a process's temperature, isn't tested here.", "the_layer_alone_in_rev-vdW-DF2": {"copies_by_their_bonds": {"C to 1 Ru (×3)": 2, "C to 1 Ru; C to 2 Ru (×2)": 1}}, "known_errors": ["Against 9 binding energies of H, O and small molecules on Ru, Rh and Ir, derived from measurements, the mean absolute error was 0.33 eV (29% of the mean size) in rev-vdW-DF2, 0.49 (43%) in r²SCAN+rVV10, 0.33 (29%) in optB88-vdW and 0.29 (25%) in RPBE. In rev-vdW-DF2, all of them were too strong. RPBE's error is mostly that of NH₃ and two alkanes, which it binds too weakly or not at all. In rev-vdW-DF2, 7 differences between them of over 0.2 eV (0.61 on average) were 25% off, and 100% had the right sign. So rev-vdW-DF2 missed our pass mark (0.2 eV and 25%, with differences under 50% off and 85% right in sign). Trends between faces are barely tested. No measured case had a halogen, a precursor or a large ligand, or was on Mo or a compound.", "That check is of clean faces. Among spectators only two values were checked, water's binding among O on Ru and CO's barrier to burning among O on Rh (with 0.44 of a layer, against the measured 0.5), and the mean absolute error was 0.18 eV (20% of the mean size) in rev-vdW-DF2, 0.33 (37%) in r²SCAN+rVV10, 0.18 (21%) in optB88-vdW and 0.27 (30%) in RPBE. These are too few for a pass.", "A lower arrangement may exist. A fragment that is no step's reactant has seldom had such a start.", "Of 161 random states and tops on covered faces, a search twice as long from another seed found one lower by over 0.1 eV for 29 (18%), by 1.12 eV at most, and only a higher one for 25. It found one for 1 of the 2 that had none.", "In 14 random cases with no spin in the narrower cells, VASP's r²SCAN+rVV10 gave the saddles' heights over their two ends within 0.008 eV of this program's on average (1.0% of their mean size), and 0.04 eV at worst."], "search": "The learned potential PET-MAD relaxed 72 starts, and then 32 changes to the lowest. Some were set aside, as it broke up (18 starts). Another learned potential relaxed the lowest again. DFT relaxed 5 of the proposed structures.", "reaction": "HI(g) → HI*", "its_energy_eV": {"covered": {"rev-vdW-DF2": -0.79, "r²SCAN+rVV10": -0.92, "optB88-vdW": -0.7, "RPBE": 0.25, "range": "1.17 eV, 176% of their mean size (0.22 eV without RPBE)", "signs": "differ, but only by RPBE's"}, "clean": {"rev-vdW-DF2": -0.78, "r²SCAN+rVV10": -0.9, "optB88-vdW": -0.77, "RPBE": -0.17}}, "rise_from_the_clean_face_eV": {"rev-vdW-DF2": -0.01, "r²SCAN+rVV10": -0.03, "optB88-vdW": 0.07, "RPBE": 0.42, "range": "0.45 eV, 340% of their mean size (0.10 eV without RPBE)", "signs": "too near zero to tell"}, "in_rev-vdW-DF2": {"bonded": "I to 3 Ru", "bonded_on_the_clean_face": "I to 1 Ru", "bonds_to_the_slab_Å": {"I1–Ru(s)": [2.75, 2.76, 3.08]}, "own_bonds_Å": {"I1–H2": 1.79}, "bader_charge_e": -0.07, "bader_charges_e": {"I1": 0.1, "H2": -0.17}, "work_function_eV": {"the_layer_alone": 3.92, "with_it": 3.91}, "wavenumbers_cm-1": "51 61 100 283 417 1268", "to_the_nearest_spectators_Å": ["I1–H(l) 3.20", "I1–H(l) 3.31", "I1–H(l) 3.57"], "structure_Å": "I1 0.00 0.00 2.31; H2 -0.11 -1.43 3.39; Ru(s) -1.36 -0.42 -0.05; Ru(s) 1.34 -0.45 -0.05; Ru(s) 0.02 1.93 -0.08; H(l) 3.17 0.45 2.46; H(l) -2.52 -2.13 2.66; H(l) -2.61 2.43 2.08"}, "doubts": ["Some of these results are doubtful; see the notes after them."], "notes_on_the_results": {"doubts": ["In rev-vdW-DF2 2 of 3 starts of HI* on the clean face didn't stay as they were. The lowest of those became H* + I*, 2.30 eV below the given state, which may be short-lived."]}, "run_times": ["a search for a fragment's layers with the learned potential PET-MAD (136 atoms): 3,846 s on 16 vCPUs (AMD EPYC).", "anneals by molecular dynamics, and relaxations with a learned potential, and not DFT (88 atoms): 125 s on one shared H100.", "relaxations with a learned potential, and not DFT, 2 runs (88 to 90 atoms): 2 s each on one shared H100.", "rev-vdW-DF2 relaxation of a slab in our DFT code, 9 runs (88 to 90 atoms): 64 to 293 s each on 16 vCPUs (AMD EPYC, Intel Xeon).", "rev-vdW-DF2 single point on a slab in our DFT code, with a search for lower electronic states, 4 runs (88 to 90 atoms): 33 to 490 s each on 16 vCPUs (AMD EPYC).", "a search for a fragment's poses with the learned potential PET-MAD (66 atoms): 152 s on 16 vCPUs (AMD EPYC).", "a search for a fragment's poses among spectators with the learned potential PET-MAD (90 atoms): 479 s on 16 vCPUs (Intel Xeon).", "r²SCAN+rVV10 single point on a slab in our DFT code, with a search for lower electronic states, 2 runs (88 to 90 atoms): 136 to 179 s each on 16 vCPUs (AMD EPYC, Intel Xeon).", "optB88-vdW single point on a slab in our DFT code, with a search for lower electronic states, 2 runs (88 to 90 atoms): 41 to 106 s each on 16 vCPUs (AMD EPYC, Intel Xeon).", "RPBE single point on a slab in our DFT code, with a search for lower electronic states, 2 runs (88 to 90 atoms): 42 to 78 s each on 16 vCPUs (AMD EPYC, Intel Xeon).", "rev-vdW-DF2 force constants of an adsorbate by finite differences in our DFT code (90 atoms): 152 s on 16 vCPUs (AMD EPYC)."]}